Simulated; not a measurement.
{"formula": "CaCu6Sb4", "space_group": "P-6", "property": "relaxed structure and formation energy", "method": {"name": "r²SCAN", "program": "dft", "known_error": "On compounds other than oxides and halides in our tests, it missed measured formation enthalpies by 0.06 eV per atom and volumes by 1.6% on average. Its competing phases and elements may have used any of our builds. Put on one zero, their energies agreed within 0.13 meV per atom in nine of ten, but about one magnetic run in fifty ended in another state."}, "notes": ["A learned potential took the relaxation's first steps, and DFT finished it. No distortion of lower symmetry was looked for, except any that an order of spins or orbitals brings, so the crystal may be unstable against one.", "The values with spin–orbit coupling rest on a further run, with no atom moved. All the others leave it out.", "The hull is built from a list of measured and predicted phases of these elements, in the same method. Most of those were relaxed by a learned potential and then loosely by DFT, which in a few left the potential's cell as it was.", "In our tests the cohesive energies of 22 transition metals missed by 0.4 eV per atom on average, and a compound carries its elements' errors in proportion.", "The states at the Fermi level are averaged over about 0.1 eV.", "A label such as Cu1 counts that element's sites, in the structure's order.", "The formation energy is relative to fcc Ca, fcc Cu and rhombohedral Sb.", "Our list of phases has no other structure of this formula, so none was compared."], "structure": {"cell": {"a": 7.567, "c": 4.08}, "sites": [["Ca", "1a", 0, 0, 0], ["Cu", "3j", 0.4885, 0.1165, 0], ["Cu", "3k", 0.1087, 0.411, 0.5], ["Sb", "1c", "1/3", "2/3", 0], ["Sb", "3k", 0.3697, 0.2762, 0.5]], "relaxed_in": "r²SCAN", "before_relaxation": {"source": "a calculated one from the Alexandria database", "space_group": "P-6", "cell": {"a": 7.64, "c": 4.108}, "sites": [["Ca", "1a", 0, 0, 0], ["Cu", "3j", 0.4864, 0.1167, 0], ["Cu", "3k", 0.1092, 0.4093, 0.5], ["Sb", "1c", "1/3", "2/3", 0], ["Sb", "3k", 0.3709, 0.2783, 0.5]]}}, "values": {"formation_energy_eV_per_atom": -0.096, "energy_above_hull_meV_per_atom": 120, "cohesive_energy_eV_per_atom": 3.33, "band_gap_eV": 0.0, "states_at_fermi_level_per_eV_per_atom": 0.38, "unenhanced_sommerfeld_coefficient_mJ_per_K2_per_mol_of_atoms": 0.89, "density_g_per_cm3": 7.46, "volume_Å3_per_atom": 18.39, "magnetic_order": "none", "formation_energy_with_spin_orbit_eV_per_atom": -0.094, "band_gap_with_spin_orbit_eV": 0.0, "states_at_fermi_level_with_spin_orbit_per_eV_per_atom": 0.37, "dimensions_of_bonding": 3, "is_polar": false, "nearest_neighbours_Å": {"Cu–Cu": 2.58, "Cu–Sb": 2.64, "Ca–Sb": 3.24}, "neighbours": {"Ca": "6 Sb at 3.24 Å and 9 Cu (3 at 3.34 and 6 at 3.46 Å)", "Cu1": "4 Cu (2 at 2.58 and 2 at 2.63 Å), 5 Sb (2 at 2.74, 2 at 2.77 and 1 at 2.99 Å) and 1 Ca at 3.34 Å", "Cu2": "2 Cu at 2.58 Å, 5 Sb at 2.64 to 2.76 Å and 2 Ca at 3.46 Å [2 more Cu at 3.17 Å]", "Sb1": "9 Cu (6 at 2.74 and 3 at 2.99 Å)", "Sb2": "7 Cu at 2.64 to 2.77 Å and 2 Ca at 3.24 Å"}, "shortest_distances_of_other_pairs_Å": {"Sb–Sb": 3.58}, "lowest_mixture_of_other_formulas": [{"formula": "Cu", "share_of_atoms": 0.455}, {"formula": "CaCuSb", "space_group": "P6_3/mmc", "share_of_atoms": 0.273, "formation_energy_eV_per_atom": -0.791, "structure_is_from": "the Materials Project"}, {"formula": "Sb", "share_of_atoms": 0.273}], "energy_above_that_mixture_meV_per_atom": 120}, "notes_on_the_results": {"notes": ["No lower state came from starting with parallel spins."]}, "run_times": {"relaxation_and_ground_state": ["The learned potential PET-MAD, first guess at the structure, which DFT may not use (11 atoms): 12 s on 4 vCPUs (AMD EPYC).", "r²SCAN single point, 5 runs (11 atoms): from 23 s (54 k-points, spin-polarised) to 49 s (588 k-points) on 4 vCPUs (Intel Xeon), summing to 2.8 min.", "r²SCAN relaxation, 2 runs (11 atoms): 9 s (225 k-points, 5 steps) and 11 s (588 k-points, 4 steps) on 16 vCPUs.", "r²SCAN single point with band energies (11 atoms, 270 k-points, bands at 142 k-points): 37 s on 16 vCPUs (Intel Xeon).", "r²SCAN single point with density of states (11 atoms, 112 k-points, 896-point k-mesh for the density of states): 13 s on 16 vCPUs (Intel Xeon).", "r²SCAN+SOC single point with density of states (11 atoms, 112 k-points, 896-point k-mesh for the density of states): 27 s on 16 vCPUs (AMD EPYC).", "Together these used 38 vCPU-minutes."]}}